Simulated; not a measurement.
{"material": "amorphous Mg₀.₆Lu₀.₄O₁.₂ on 4H-SiC", "family": "amorphous insulators on GaN and silicon carbide", "design": {"channel": "4H-SiC", "host": "Mg", "guest": "Lu", "share": 0.4, "nitrogen": 0}, "what": "one cell of amorphous Mg₀.₆Lu₀.₄O₁.₂", "formula": "Lu20Mg30O60", "method": "Quenched from the melt with the learned potential PET-MAD, which also gave the vibrations, and relaxed with its cell in r²SCAN (our DFT code). The gap with vibrations is from one snapshot, so its difference from the gap at rest is noisy. A gap is at Γ. It passes over one filled level for every 20 anions, and up to as many empty ones that are spread over fewer than ten atoms. The optical permittivity is from r²SCAN in VASP.", "check_against_measurements": {"summary": "Barriers for holes were compared with 18 photoemission values from three groups, mostly of simple oxides on GaN. A change of insulator within one group's values was 0.63 eV off, against 1.03 eV for predicting no change, but among the metal oxides alone it was hardly better than predicting no change. Barriers for electrons failed the same check (1.6 eV off, no better than no change), and oxynitrides, the interface's own dipole and the other properties are unchecked.", "properties": {"barrier for holes": {"bar": "missed, with an error in a change of 0.63 eV, where 0.5 was allowed and predicting no change gives 1.03", "least_change_taken_as_resolved": "0.65 eV"}}, "failed": {"barrier for electrons": "an error in a change of 1.63 eV, against a bar of 0.50 and 1.60 for predicting no change"}}, "known_limit": "Against 12 measured cases on GaN and SiC, ten of this method's conduction edges were within about 0.8 eV, as often high as low. MgO's was about 3 eV too low, and that of an oxide of Al and Ti 1.5 eV too high. So a change in the barrier for electrons between insulators was no better than predicting none.", "caveats": ["By our own rule, a cell is partly crystallised if its cations' strongest Bragg peak is over half a perfect crystal's. Glassy ones have 0.15 to 0.4 of it, and some lie between.", "The hybrid's gaps of these glasses can miss those of real films by about 2 eV either way. Silica's is 9.9 eV against a measured 8.9 (Afanas'ev and Stesmans, 2000), and MgO's barriers on GaN are 2.3 eV for holes and 0.1 for electrons, against a measured 1.2 and 2.8 (Supardan and colleagues, 2019)."], "quench_ps": 14.1, "partly_crystallised": false, "density_g_cm3": 6.042, "optical_permittivity_zz": 3.251, "gap_ev": {"r2scan": 3.236, "hse06": 4.348, "dielectric_dependent_pbe0": 5.616, "dielectric_dependent_pbe0_with_vibrations": 5.342}, "cations": {"Lu": {"anions_around": 6.05, "median_bond_angstrom": 2.225}, "Mg": {"anions_around": 4.467, "median_bond_angstrom": 2.024}}, "largest_force_left_ev_angstrom": 0.011, "structure_from_learned_potential": {"lattice_angstrom": [[11.24, 0.0, 0.0], [0.0, 11.24, 0.0], [0.0, 0.0, 11.24]], "sites_fractional": [["Lu", 0.494, 0.3313, 0.9776], ["O", 0.2394, 0.4307, 0.6545], ["Mg", 0.1875, 0.1321, 0.4605], ["Lu", 0.1547, 0.0699, 0.1757], ["O", 0.5056, 0.8979, 0.675], ["O", 0.59, 0.3539, 0.8159], ["O", 0.8132, 0.1974, 0.921], ["Mg", 0.4037, 0.6786, 0.326], ["Mg", 0.0917, 0.3374, 0.7237], ["O", 0.8658, 0.868, 0.5813], ["Mg", 0.044, 0.6588, 0.4045], ["O", 0.7876, 0.1602, 0.2262], ["O", 0.0904, 0.7274, 0.5612], ["O", 0.5722, 0.0109, 0.1656], ["Mg", 0.7095, 0.0292, 0.3117], ["Lu", 0.1865, 0.0596, 0.7155], ["Mg", 0.3273, 0.4465, 0.4913], ["O", 0.315, 0.1389, 0.5974], ["Lu", 0.4347, 0.9365, 0.3102], ["Mg", 0.185, 0.4962, 0.2741], ["O", 0.6325, 0.7449, 0.8378], ["Lu", 0.6958, 0.7157, 0.3284], ["Lu", 0.4561, 0.1745, 0.4741], ["O", 0.3277, 0.0972, 0.3446], ["Mg", 0.3003, 0.5485, 0.7871], ["O", 0.6983, 0.5219, 0.6163], ["O", 0.0208, 0.9389, 0.1622], ["O", 0.1717, 0.4545, 0.0986], ["O", 0.79, 0.8729, 0.2613], ["Mg", 0.7055, 0.2278, 0.7811], ["Mg", 0.9227, 0.8086, 0.1104], ["O", 0.9031, 0.7158, 0.7685], ["O", 0.5108, 0.2787, 0.3248], ["O", 0.1106, 0.98, 0.5464], ["Lu", 0.6029, 0.9389, 0.8331], ["Lu", 0.686, 0.9495, 0.5635], ["O", 0.6499, 0.7622, 0.5094], ["Mg", 0.9247, 0.307, 0.9948], ["O", 0.3342, 0.4131, 0.9017], ["O", 0.2111, 0.2192, 0.8092], ["O", 0.8585, 0.6332, 0.4233], ["Mg", 0.131, 0.5713, 0.6186], ["Lu", 0.3304, 0.5451, 0.057], ["O", 0.1677, 0.5335, 0.4479], ["O", 0.4125, 0.4053, 0.1493], ["Lu", 0.1844, 0.3039, 0.9812], ["Lu", 0.716, 0.5128, 0.0531], ["Mg", 0.1642, 0.7386, 0.902], ["Mg", 0.1992, 0.8378, 0.4805], ["O", 0.5378, 0.7768, 0.2412], ["Lu", 0.862, 0.4872, 0.2923], ["O", 0.7845, 0.5383, 0.8743], ["O", 0.9937, 0.0255, 0.7609], ["Mg", 0.3395, 0.2918, 0.6987], ["Mg", 0.4988, 0.7146, 0.9511], ["Lu", 0.9645, 0.9411, 0.3536], ["O", 0.305, 0.1802, 0.0864], ["Mg", 0.0988, 0.3669, 0.4702], ["O", 0.0299, 0.3877, 0.8835], ["O", 0.6468, 0.3251, 0.1013], ["O", 0.0228, 0.5764, 0.2543], ["O", 0.7114, 0.3893, 0.4052], ["O", 0.8181, 0.2479, 0.6527], ["O", 0.9842, 0.4734, 0.6367], ["O", 0.0762, 0.2258, 0.5818], ["O", 0.5705, 0.0236, 0.4251], ["O", 0.6782, 0.5489, 0.2377], ["O", 0.37, 0.8076, 0.4423], ["O", 0.2943, 0.9261, 0.1614], ["O", 0.9479, 0.3471, 0.3844], ["O", 0.8858, 0.4383, 0.1063], ["Mg", 0.1717, 0.7857, 0.1818], ["Mg", 0.9632, 0.5402, 0.8053], ["O", 0.5412, 0.1331, 0.9392], ["Mg", 0.8564, 0.0403, 0.8614], ["Mg", 0.0286, 0.5484, 0.0847], ["Mg", 0.9526, 0.2194, 0.2583], ["O", 0.043, 0.2141, 0.0973], ["O", 0.4317, 0.6445, 0.704], ["Mg", 0.5787, 0.4465, 0.5071], ["Mg", 0.4843, 0.7521, 0.5735], ["O", 0.3283, 0.683, 0.9211], ["O", 0.2069, 0.8764, 0.7849], ["O", 0.5367, 0.5472, 0.9803], ["O", 0.4536, 0.8837, 0.9346], ["O", 0.4651, 0.5401, 0.4089], ["O", 0.1015, 0.8111, 0.3407], ["O", 0.7277, 0.0427, 0.7292], ["Lu", 0.6062, 0.5387, 0.7837], ["Lu", 0.0249, 0.8393, 0.6908], ["O", 0.7509, 0.9532, 0.9769], ["O", 0.2416, 0.3318, 0.3682], ["Mg", 0.7895, 0.7154, 0.8962], ["O", 0.8174, 0.0483, 0.4494], ["Lu", 0.4179, 0.0279, 0.047], ["O", 0.0632, 0.7199, 0.0424], ["Lu", 0.9256, 0.1047, 0.5965], ["Lu", 0.8078, 0.6855, 0.5974], ["Mg", 0.5283, 0.4518, 0.2672], ["Lu", 0.698, 0.1373, 0.0564], ["O", 0.4584, 0.3412, 0.5734], ["O", 0.0612, 0.1062, 0.336], ["O", 0.2816, 0.6441, 0.2138], ["O", 0.1314, 0.6144, 0.7894], ["Lu", 0.8364, 0.3928, 0.5502], ["Mg", 0.6746, 0.8625, 0.1169], ["O", 0.7764, 0.7161, 0.0701], ["Mg", 0.3715, 0.811, 0.7836], ["Mg", 0.6756, 0.2787, 0.279], ["Mg", 0.3516, 0.2658, 0.2451]]}, "structure_after_r2scan": {"lattice_angstrom": [[11.075, -0.062, 0.161], [-0.062, 11.308, -0.076], [0.161, -0.076, 11.389]], "sites_fractional": [["Lu", 0.4914, 0.3216, 0.9785], ["O", 0.2366, 0.4298, 0.652], ["Mg", 0.1854, 0.1312, 0.4607], ["Lu", 0.1562, 0.0713, 0.1747], ["O", 0.509, 0.892, 0.6785], ["O", 0.5872, 0.3503, 0.8165], ["O", 0.8163, 0.1954, 0.9217], ["Mg", 0.4008, 0.6823, 0.3258], ["Mg", 0.0892, 0.3338, 0.7212], ["O", 0.8612, 0.8735, 0.5928], ["Mg", 0.0461, 0.6587, 0.4032], ["O", 0.7874, 0.1639, 0.2272], ["O", 0.0796, 0.7265, 0.5617], ["O", 0.5726, 0.0108, 0.1681], ["Mg", 0.7119, 0.0334, 0.3153], ["Lu", 0.1927, 0.056, 0.7134], ["Mg", 0.3282, 0.4509, 0.4908], ["O", 0.3169, 0.1424, 0.5925], ["Lu", 0.4332, 0.9391, 0.3134], ["Mg", 0.1865, 0.4952, 0.2731], ["O", 0.6307, 0.7436, 0.8414], ["Lu", 0.6955, 0.7168, 0.3274], ["Lu", 0.457, 0.1829, 0.4664], ["O", 0.3275, 0.102, 0.34], ["Mg", 0.2972, 0.5445, 0.7859], ["O", 0.7014, 0.5239, 0.6186], ["O", 0.0261, 0.9355, 0.1626], ["O", 0.1708, 0.4512, 0.096], ["O", 0.7912, 0.8749, 0.2597], ["Mg", 0.7058, 0.2246, 0.7864], ["Mg", 0.9216, 0.8101, 0.1088], ["O", 0.901, 0.7127, 0.7679], ["O", 0.5101, 0.2838, 0.3175], ["O", 0.1134, 0.9807, 0.5477], ["Lu", 0.6052, 0.9356, 0.8364], ["Lu", 0.6801, 0.9485, 0.5659], ["O", 0.6507, 0.7626, 0.5075], ["Mg", 0.9229, 0.3082, 0.9983], ["O", 0.3357, 0.4106, 0.8989], ["O", 0.2104, 0.2183, 0.8037], ["O", 0.8585, 0.6399, 0.4179], ["Mg", 0.1284, 0.5727, 0.618], ["Lu", 0.3322, 0.5429, 0.0543], ["O", 0.1704, 0.5373, 0.4481], ["O", 0.4124, 0.4066, 0.1475], ["Lu", 0.1829, 0.3019, 0.9763], ["Lu", 0.713, 0.5136, 0.0558], ["Mg", 0.1636, 0.7359, 0.9016], ["Mg", 0.1955, 0.8373, 0.4827], ["O", 0.5379, 0.7802, 0.2433], ["Lu", 0.8632, 0.4886, 0.2945], ["O", 0.7825, 0.5361, 0.8775], ["O", 0.9979, 0.0257, 0.7621], ["Mg", 0.3411, 0.2952, 0.6943], ["Mg", 0.4974, 0.7165, 0.9566], ["Lu", 0.9649, 0.9397, 0.3506], ["O", 0.3093, 0.1815, 0.0798], ["Mg", 0.1005, 0.3684, 0.472], ["O", 0.0295, 0.3855, 0.8824], ["O", 0.6487, 0.3229, 0.0945], ["O", 0.0276, 0.5773, 0.2541], ["O", 0.713, 0.39, 0.406], ["O", 0.8143, 0.2446, 0.6522], ["O", 0.9817, 0.4707, 0.6365], ["O", 0.0714, 0.2261, 0.5774], ["O", 0.5692, 0.0272, 0.4278], ["O", 0.6766, 0.5476, 0.2406], ["O", 0.3683, 0.8095, 0.4444], ["O", 0.2962, 0.9266, 0.1667], ["O", 0.952, 0.3512, 0.3831], ["O", 0.8845, 0.4408, 0.1084], ["Mg", 0.1725, 0.7853, 0.1824], ["Mg", 0.9596, 0.5365, 0.8049], ["O", 0.5469, 0.1282, 0.9413], ["Mg", 0.8576, 0.0397, 0.8616], ["Mg", 0.0301, 0.5492, 0.0866], ["Mg", 0.9545, 0.2212, 0.2616], ["O", 0.0429, 0.2127, 0.0976], ["O", 0.4323, 0.6386, 0.7002], ["Mg", 0.5812, 0.4581, 0.5066], ["Mg", 0.4821, 0.748, 0.5712], ["O", 0.3281, 0.6792, 0.9194], ["O", 0.2078, 0.8731, 0.7836], ["O", 0.5358, 0.5496, 0.9826], ["O", 0.4487, 0.8834, 0.9352], ["O", 0.4655, 0.5486, 0.4101], ["O", 0.1038, 0.8116, 0.3428], ["O", 0.7285, 0.0422, 0.7316], ["Lu", 0.6055, 0.5351, 0.7869], ["Lu", 0.023, 0.8387, 0.6962], ["O", 0.7521, 0.9508, 0.9778], ["O", 0.245, 0.3363, 0.3671], ["Mg", 0.7877, 0.7127, 0.8981], ["O", 0.8201, 0.0445, 0.4498], ["Lu", 0.4208, 0.0249, 0.0512], ["O", 0.063, 0.7186, 0.0435], ["Lu", 0.923, 0.0981, 0.5999], ["Lu", 0.8116, 0.688, 0.5937], ["Mg", 0.5206, 0.4557, 0.2692], ["Lu", 0.7007, 0.1346, 0.059], ["O", 0.4603, 0.3476, 0.5674], ["O", 0.0611, 0.1057, 0.3346], ["O", 0.2846, 0.6444, 0.2106], ["O", 0.1297, 0.6144, 0.7873], ["Lu", 0.8355, 0.3871, 0.5509], ["Mg", 0.673, 0.8621, 0.1218], ["O", 0.7737, 0.7159, 0.0713], ["Mg", 0.3746, 0.804, 0.7838], ["Mg", 0.6763, 0.2879, 0.2715], ["Mg", 0.3512, 0.2666, 0.2418]]}, "run_times": ["r²SCAN and HSE06 on the channel's crystal in our DFT code (8 atoms): 8 s on 16 vCPUs (Intel Xeon).", "melt, quench and vibrations of the glass with PET-MAD, 6 runs (110 atoms): 1,781 to 2,614 s each on 4 vCPUs (AMD EPYC).", "r²SCAN relaxation of the glass in our DFT code, 6 runs (110 atoms): 195 to 637 s each on 16 vCPUs (Intel Xeon).", "levels of the glass in our DFT code, once with HSE06 and twice with dielectric-dependent PBE0, 6 runs (110 atoms): 426 to 888 s each on 16 vCPUs (AMD EPYC, Intel Xeon).", "melt and quench of the insulator on the channel with PET-MAD, 10 runs (290 atoms): 672 to 1,357 s each on 16 vCPUs (AMD EPYC, Intel Xeon).", "r²SCAN relaxation of the stack in our DFT code, 10 runs (386 atoms): 282 to 606 s each on 16 vCPUs (Intel Xeon)."]}